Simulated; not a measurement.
{"formula": "Cs2HgCl4", "space_group": "Pnma", "property": "the elastic constants, and the bulk, shear and Young's moduli", "method": {"name": "small strains, starting from the crystal as relaxed in revTPSS", "program": "VASP 6.6.1", "run_in": "revTPSS", "as_run": ["VASP strained the relaxed crystal, in revTPSS."], "in_general": "The cell is strained slightly along each independent direction, its atoms are relaxed, and the elastic constants are read from the stresses, in the ground state's own method and magnetic order. The moduli are Hill's means for a dense polycrystal at 0 K. They say how a perfect crystal gives at first, and nothing of when it yields or breaks. Our DFT code, VASP or ABINIT gives the forces and stresses, and our own scripts fit the constants to them. Outside our DFT code they also relax the atoms, and they correct VASP's stress for its cutoff."}, "notes": ["VASP strained the relaxed crystal, in revTPSS."], "caution": "Some of these results are doubtful; see the notes after them.", "values": {"bulk_modulus_in_GPa": null, "shear_modulus_in_GPa": null, "Young's_modulus_in_GPa": null}, "structure": {"cell": {"a": 9.941, "b": 7.732, "c": 14.145}, "sites": [["Cs", "4c", 0.0153, 0.25, 0.182], ["Cs", "4c", 0.3879, 0.25, 0.9352], ["Hg", "4c", 0.2891, 0.25, 0.5736], ["Cl", "4c", 0.0364, 0.25, 0.9254], ["Cl", "4c", 0.1807, 0.25, 0.4087], ["Cl", "8d", 0.1753, 0.5095, 0.6472]], "relaxed_in": "revTPSS", "starting_structure": "a calculated one from the Materials Project"}, "notes_on_the_results": {"notes": ["Stiffness: a strain of about 1% moves atoms by up to 0.24 Å, too far for the stresses to be taken as linear in it, so there are no reliable elastic constants. The crystal is very soft along that motion, or unstable. Atoms of the site Cl1 move furthest, one of them roughly along b, under the strain ε₁ = −1%, ε₄ = −1.5% (x along a and y in the plane of a and b).", "A linear fit to the stresses all the same gives, in GPa, C₁₁ = 23.0, C₁₂ = 5.6, C₁₃ = 4.9, C₂₂ = 11.5, C₂₃ = 3.7, C₃₃ = 10.2, C₄₄ = −5.5, C₅₅ = 3.4, C₆₆ = 0.2 (atoms relaxed under strains of about 1%, x along a and y in the plane of a and b). By those the crystal would be mechanically unstable. These numbers may be far off, and don't count as results."]}, "run_times": {"this_calculation": ["The learned potential PET-OMat, finite-difference Hessian to precondition DFT's relaxation, 6 runs (28 atoms): 13 to 14 s each on 4 vCPUs (Intel Xeon), summing to 81 s.", "VASP, revTPSS relaxation in a fixed cell for the elastic constants, 6 runs (28 atoms, 16 k-points): from 39 min (7 steps) to 1.8 h (12 steps) on 16 vCPUs (AMD EPYC), summing to 6.4 h.", "Together these used 103 vCPU-hours."]}}